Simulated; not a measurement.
{"formula": "Ra2YCr3O8", "space_group": "P4/mmm", "property": "orbital make-up of the electronic states", "method": {"name": "r²SCAN+U (U = 1 eV on Cr), with Löwdin's projections of the states", "program": "our DFT code", "known_error": "In our tests on eleven compounds of Cr to Ni, VASP's U, which acts on other orbitals than our DFT code's, gave the d states 1 to 9 points more of the valence edge, in one made the lowest empty state another band's, and moved the d states' centre up by up to 0.4 eV and the anion's p down by up to 0.6 in the five where those were compared, while another choice of orbitals often changes a share by 10 to 60% of itself."}, "notes": ["Our DFT code projects the states on free atoms' orbitals, made orthogonal by Löwdin's method, and our own script averages over energy, so counts and shares are approximate.", "A shell's centre is the mean energy of the middle 80% of its filled states, over all its element's atoms, and its marks are the means around their 10% and 90% points. Its count includes its share of the bonds, so a formally empty shell has one too.", "What a shell has below the lowest energy that is counted, as in the 2s bands of N, O and F, is left out, so its count can be short.", "Energies are from the Fermi level, and states are counted down to −12 eV. A shell may have gaps between its marks, so its centre is a mean and needn't be a level. Weight in a distant band can pull a mark far out, and the centre too.", "The U lowers the filled states of the shell that it acts on and raises the empty ones, so these figures depend on its size.", "Densities of states are of both spins, and are converged to about 5%, except beside narrow peaks and in dips. Those at the Fermi level are averaged over about 0.1 eV, so beside a steep edge they take in its tail.", "The rest of the states lies in shells that aren't named, such as most elements' outer s, or in no orbital, as between the atoms. Most metals' empty p shells aren't projected on, so their neighbours' counts and shares take in part of that weight.", "The empty d shell of Ra is projected on for the shares, and not for the counts.", "The d shells of Ra and Y are wide enough to take in part of the neighbours' states, so their weight in the filled states and at the Fermi level can be too high.", "The values leave out spin–orbit coupling.", "The remaining notes are on the crystal's structure and ground state.", "Nearly all the compounds of Ra from which the hull is built are copies of like elements' compounds, so a missing competing phase is likelier than usual.", "r²SCAN+U can choose the wrong magnetic order, or give one to a crystal that really has none."], "caution": "The crystal's structure or ground state is in some doubt; see the notes after the results.", "structure": {"cell": {"a": 3.959, "c": 11.635}, "sites": [["Ra", "2g", 0, 0, 0.3322], ["Y", "1a", 0, 0, 0], ["Cr", "1d", 0.5, 0.5, 0.5], ["Cr", "2h", 0.5, 0.5, 0.1574], ["O", "2e", 0, 0.5, 0.5], ["O", "2h", 0.5, 0.5, 0.3187], ["O", "4i", 0, 0.5, 0.12]], "relaxed_in": "r²SCAN+U (U = 1 eV on Cr)", "starting_structure": "a guess, made by putting other elements into another crystal's structure, with its cell estimated from like compounds, by learned potentials and a fit to DFT's volumes"}, "values": {"filled_shells": {"Y 4d": {"electrons_per_atom": 1.2, "centre_eV": -4.68, "lower_mark_eV": -6.3, "upper_mark_eV": -2.4}, "Cr 3d": {"electrons_per_atom": 4.2, "centre_eV": -3.13, "lower_mark_eV": -5.5, "upper_mark_eV": -0.8}, "O 2p": {"electrons_per_atom": 5.1, "centre_eV": -3.67, "lower_mark_eV": -5.7, "upper_mark_eV": -1.4}}, "states_at_the_fermi_level_per_eV_per_atom": 0.12, "mean_states_per_eV_per_atom_in_ranges_from_the_fermi_level": {"−1.5 to 0 eV": 0.4, "−0.3 to 0 eV": 0.19, "0 to 0.3 eV": 0.079, "0 to 1.5 eV": 0.086}, "shares_at_the_fermi_level_percent": {"Cr 3d": 49, "O 2p": 39, "Ra 6d": 4, "Y 4d": 3, "the rest": 5}, "states_at_the_fermi_level_per_eV_per_atom_of_its_element": {"Ra 6d": 0.032, "Y 4d": 0.051, "Cr 3d": 0.28, "O 2p": 0.084}}, "ground_state": {"method": "r²SCAN+U", "program": "our DFT code", "energy_above_hull_meV_per_atom": 94, "magnetic_order": "ferrimagnetic"}, "notes_on_the_results": {"notes": ["Within 1.5 eV of the Fermi level the density of states, per eV and atom and averaged over about 0.1 eV, is highest (0.83) at −1.00 eV. Within 1.5 eV of the Fermi level it is lowest (0.054) at +0.30 eV.", "The remaining notes are on the crystal's structure and ground state.", "The electrons with a U may settle in several states, and this is the lowest that a search found in this cell.", "The crystal comes out as a metal with its U, which suits insulators: a U favours moments, and an order of charges or orbitals that would open a gap can be missed."]}, "run_times": {"this_property": ["Our DFT code, r²SCAN+U single point with density of states, 2 runs (14 atoms, 243 k-points, 1,734-point k-mesh for the density of states, spin-polarised): 51 to 67 s each on 16 vCPUs (Intel Xeon).", "Of these, the runs added for the analysis of the shells (methods run: r²SCAN+U) used 14 vCPU-minutes.", "Of these, the runs added for the analysis of the Fermi level (methods run: r²SCAN+U) used 18 vCPU-minutes.", "A calculation may also rest on runs that weren't added for it."]}}